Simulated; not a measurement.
{"formula": "Ba8Rh3Ag2", "space_group": "C2/m", "property": "electric field gradients and quadrupole couplings", "method": {"name": "r²SCAN", "program": "dft", "known_error": "In our tests on 74 crystals, none a known magnet or with a U, 83 quadrupole couplings lay typically 10% from the measured ones, but small ones can be far off, and in four salts with nearly degenerate d orbitals Fe's Mössbauer splittings were mostly 1.6 to 3 times too large."}, "notes": ["The gradients are for atoms at rest. Vzz is the tensor's principal value of largest size. A coupling is the size of eQVzz/h, for the isotope's tabulated quadrupole moment Q (Stone, IAEA, INDC(NDS)-0833, 2021). A site's number counts its element's sites in the structure's order.", "The gradients are those of the magnetic state, whose order, uneven filling of the orbitals or slight distortion can give a site a gradient or an asymmetry that the structure's symmetry forbids. Where it makes a site's atoms differ, the largest is given. An NQR line leaves out the hyperfine field of that order, which would split it.", "The remaining notes are on the crystal's structure and ground state.", "r²SCAN can give a metal moments that are too large, or that the real one lacks, and can choose the wrong order."], "caution": "Some of these results are doubtful; see the notes after them.", "structure": {"cell": {"a": 15.309, "b": 9.145, "c": 7.772, "beta": 90.92}, "sites": [["Ba", "4i", 0.1076, 0, 0.3319], ["Ba", "4i", 0.3884, 0, 0.6396], ["Ba", "8j", 0.1105, 0.2392, 0.8301], ["Rh", "2a", 0, 0, 0], ["Rh", "4h", 0, 0.261, 0.5], ["Ag", "4i", 0.255, 0, 0.9999]], "relaxed_in": "r²SCAN", "starting_structure": "a calculated one from the Alexandria database"}, "values": {"sites": {"Ba1": {"Vzz_1e21_V_per_m2": 4.43, "asymmetry": 0.29, "Vzz_axis": "at 15° to its shortest bond (to Rh)", "isotope": "137Ba", "quadrupole_coupling_size_MHz": 25.3, "highest_NQR_line_MHz": 12.8}, "Ba2": {"Vzz_1e21_V_per_m2": 4.76, "asymmetry": 0.53, "Vzz_axis": "at 85° to its shortest bond (to Rh)", "isotope": "137Ba", "quadrupole_coupling_size_MHz": 27.2, "highest_NQR_line_MHz": 14.2}, "Ba3": {"Vzz_1e21_V_per_m2": 4.66, "asymmetry": 0.38, "Vzz_axis": "at 77° to its shortest bond (to Rh)", "isotope": "137Ba", "quadrupole_coupling_size_MHz": 26.6, "highest_NQR_line_MHz": 13.6}, "Rh1": {"Vzz_1e21_V_per_m2": -2.46, "asymmetry": 0.97}, "Rh2": {"Vzz_1e21_V_per_m2": -3.25, "asymmetry": 0.09}, "Ag": {"Vzz_1e21_V_per_m2": 2.05, "asymmetry": 0.79}}}, "ground_state": {"method": "r²SCAN", "program": "dft", "energy_above_hull_meV_per_atom": 46, "magnetic_order": "ferromagnetic", "kind_of_order_is_decided_in_this_method": false}, "notes_on_the_results": {"notes": ["At Rh1, Rh2 and Ag, a coarser mesh of k-points may change the gradient by up to a quarter, or by 0.04 × 10²¹ V/m² where it is small.", "Where the asymmetry is near 1, Vzz's sign and axis say little.", "The remaining notes are on the crystal's structure and ground state.", "The magnetic order is undecided, since no order with opposed spins was tried."]}, "run_times": {"this_property": ["r²SCAN single point with electric field gradients, 2 runs (13 atoms, spin-polarised): 86 s (192 k-points) and 2.5 min (360 k-points) on 16 vCPUs (AMD EPYC)."]}}